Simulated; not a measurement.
{"formula": "Ir4PdGa5", "space_group": "P4/mmm", "property": "electric field gradients and quadrupole couplings", "method": {"name": "r²SCAN", "program": "our DFT code", "known_error": "These runs use's own PAW data, which differ from the ground state's."}, "notes": ["The gradients are for atoms at rest. Vzz is the tensor's principal value of largest size. A coupling is the size of eQVzz/h, for the isotope's tabulated quadrupole moment Q (Stone, IAEA, INDC(NDS)-0833, 2021). A site's number counts its element's sites in the structure's order.", "Spin–orbit coupling is left out, which can move the gradients at and beside Ir. In our tests it moved some heavy elements' by next to nothing, and Bi's in Bi₂Se₃ by over half."], "caution": "Some of these results are doubtful; see the notes after them.", "structure": {"cell": {"a": 2.93, "c": 16.338}, "sites": [["Ir", "2g", 0, 0, 0.2039], ["Ir", "2g", 0, 0, 0.4019], ["Pd", "1a", 0, 0, 0], ["Ga", "1d", 0.5, 0.5, 0.5], ["Ga", "2h", 0.5, 0.5, 0.1056], ["Ga", "2h", 0.5, 0.5, 0.3033]], "relaxed_in": "r²SCAN", "starting_structure": "a calculated one from the Alexandria database"}, "values": {"sites": {"Ir1": {"Vzz_1e21_V_per_m2": 11.1, "asymmetry": 0.0, "Vzz_axis": "along c", "isotope": "191Ir", "quadrupole_coupling_size_MHz": 219, "highest_NQR_line_MHz": 110}, "Ir2": {"Vzz_1e21_V_per_m2": 14.0, "asymmetry": 0.0, "Vzz_axis": "along c", "isotope": "191Ir", "quadrupole_coupling_size_MHz": 276, "highest_NQR_line_MHz": 138}, "Pd": {"Vzz_1e21_V_per_m2": 2.71, "asymmetry": 0.0, "isotope": "105Pd", "quadrupole_coupling_size_MHz": 43.3, "highest_NQR_line_MHz": 13.0}, "Ga1": {"Vzz_1e21_V_per_m2": -1.47, "asymmetry": 0.0, "isotope": "69Ga", "quadrupole_coupling_size_MHz": 6.08, "highest_NQR_line_MHz": 3.04}, "Ga2": {"Vzz_1e21_V_per_m2": -2.2, "asymmetry": 0.0, "isotope": "69Ga", "quadrupole_coupling_size_MHz": 9.11, "highest_NQR_line_MHz": 4.56}, "Ga3": {"Vzz_1e21_V_per_m2": -1.54, "asymmetry": 0.0, "isotope": "69Ga", "quadrupole_coupling_size_MHz": 6.37, "highest_NQR_line_MHz": 3.19}}}, "ground_state": {"method": "r²SCAN", "program": "our DFT code", "energy_above_hull_meV_per_atom": 23, "magnetic_order": "none"}, "notes_on_the_results": {"notes": ["By Löwdin's projections in our DFT code, Ir1's d orbitals hold 8.14 electrons, and dxy + dx²−y² − (dxz + dyz)/2 − dz² is −0.10, with z along the axis of Vzz; Ir2's d orbitals hold 8.15 electrons, and dxy + dx²−y² − (dxz + dyz)/2 − dz² is −0.05, with z along the axis of Vzz. These counts move charge from anions to cations, so they compare only between sites with like neighbours, and to about 0.03 electron. A positive imbalance makes Vzz more positive, but uneven p orbitals, which aren't counted, often outweigh it.", "The gradient at Pd is what is left of large parts that cancel. In our repeats of gradients over 0.3 × 10²¹ V/m² that passed our other checks, our DFT code's and VASP's sizes differed by over a quarter at 3 of 36 sites of Pd.", "The gradient at Ir1 and Ir2 is less sure than the known error says.", "At Pd, Ga1, Ga2 and Ga3, a coarser mesh of k-points may change the gradient by up to a quarter, or by 0.04 × 10²¹ V/m² where it is small."]}, "run_times": {"this_property": ["Our DFT code, r²SCAN single point with electric field gradients (10 atoms, 2,904 k-points): 2.8 min on 4 vCPUs (Intel Xeon).", "Our DFT code, r²SCAN single point with electric field gradients on a coarser k-mesh as a check (10 atoms, 1,350 k-points): 61 s on 4 vCPUs (Intel Xeon).", "Our DFT code, r²SCAN single point (10 atoms, 676 k-points): 28 s on 4 vCPUs (AMD EPYC).", "Together these used 17 vCPU-minutes."]}}